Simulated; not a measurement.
{"formula": "MgZn2Te3", "space_group": "Cc", "property": "point defect", "of": {"defect": "Al on Mg's site"}, "method": {"name": "r²SCAN+rVV10 supercell at one k-point, searched from several starting structures in PBEsol, corrected for its size, and set against HSE06's band edges", "program": "VASP 6.6.1, with our DFT code for the band edges and the permittivity, and pydefect 0.10.1 for the correction", "known_error": "Twenty donors' levels were 0.15 eV from measured ones on average, but the seven deeper than 0.1 eV were 0.4 off and the worst 1.4; formation energies were 0.5 eV off for Schottky and Frenkel pairs, nearly all in halides, and a like calculation of neutral oxygen vacancies was 0.8 eV off."}, "notes": ["Charges from +1 to −1 were calculated, in a supercell of 48 atoms whose images lie 11.6 Å apart. There, at one mean-value k-point, away from Γ, VASP relaxed ten defect structures with PBEsol, and then, with r²SCAN+rVV10, the best at each charge that the defect held. A relaxation stops, often at its first step in the second functional, once it is predicted to gain under 4 meV more in the first or 8 meV in the second, and that gain is counted. One that runs out of steps may have up to 50 meV left. The size correction (after Kumagai and Oba) uses a static permittivity of 9.2 to 9.3 by axis.", "The remaining notes are on the crystal's structure and ground state.", "The gap in r²SCAN+rVV10 is typically 20 to 30% too narrow, by our tests.", "With spin–orbit coupling a gap in r²SCAN+rVV10 is usually too narrow, so it needn't be nearer the real one than the gap without."], "caution": "Some of these results are doubtful; see the notes after them.", "values": {"host_band_gap_eV": 2.59, "stable_charges": [1, -1], "transition_levels": [{"charges": "+1/-1", "above_valence_band_eV": 2.34, "below_conduction_band_eV": 0.24}], "formation_energy_with_fermi_level_at_valence_band_top_eV": {"+1": -1.11, "-1": 3.57}, "formation_energy_with_fermi_level_in_mid_gap_eV": 0.18, "growth_for_these_energies": {"favours_the_defect": "most", "chemical_potentials_from_elements_at_0_K_eV": {"Al": 0.0, "Mg": -1.13}, "in_equilibrium_with": ["the phases into which the crystal would decompose, in its place", "elemental Al", "solid MgTe from the Materials Project", "solid ZnTe from the Materials Project", "solid ZnAl₂Te₄ from the Materials Project"]}}, "structure": {"cell": {"a": 7.594, "b": 13.187, "c": 7.57, "beta": 109.24}, "sites": [["Mg", "4a", 0, 0.0854, 0], ["Zn", "4a", 0.0005, 0.2537, 0.4993], ["Zn", "4a", 0.0011, 0.417, -0.0005], ["Te", "4a", 0.3681, 0.4094, 0.1139], ["Te", "4a", 0.3702, 0.2424, 0.6284], ["Te", "4a", 0.3875, 0.082, 0.1295]], "relaxed_in": "r²SCAN+rVV10", "starting_structure": "a calculated one from the Alexandria database"}, "ground_state": {"method": "r²SCAN+rVV10", "program": "our DFT code", "energy_above_hull_meV_per_atom": 15, "magnetic_order": "none"}, "notes_on_the_results": {"notes": ["Aligned by the mean electrostatic potential, HSE06's valence-band top lies 0.27 eV below r²SCAN+rVV10's, and its conduction-band bottom 0.15 eV above r²SCAN+rVV10's, whose gap is 2.17 eV with the supercell's settings. These values leave out spin–orbit coupling, which narrows the ground state's gap by 0.25 eV. Unless it is said below, a deep level stays put while those edges move, so its depth changes by that edge's shift.", "The level (+1/−1) takes more than one electron at once (negative U), and there the charge 0 lies 0.13 eV higher with its electron self-trapped (and its self-interaction taken out).", "At a charge of +1, it has 4 Te at 2.65 Å, where Mg had 4 Te at 2.77 Å. At a charge of −1, it has 3 Te at 2.80 to 2.87 Å, 1 Mg at 2.96 Å and 2 Zn at 3.03 to 3.13 Å, where Mg had 4 Te at 2.77 Å (of which 1 Te is now 4.32 Å away), and lies 1.8 Å off the site.", "These energies put the crystal 15 meV per atom above its competing phases of other formulas, which is within the functional's error, so it is taken as level with them, which narrows the chemical potentials' range or fixes them.", "These further numbers aren't settled. The distortion that traps the electron costs 0.38 eV, so that its light would peak at 2.09 eV.", "With the Fermi level at the valence-band top, the formation energy is 1.36 eV at a charge of 0. By these runs that charge is never stable.", "With the Fermi level less than 1.11 eV above the valence-band top its energy is below zero, so it would form until it had pushed the Fermi level back.", "Only the nearest neighbours are listed, so longer bonds may be left out. HSE06 often makes so wide a gap too narrow, by a few tenths of an eV or, in the widest, by over 2 eV, so levels may lie further from one edge or both than is given, and one just inside the true gap may be missed. The edges' error also passes into the formation energies of charged states, and of those with a shallow or localised carrier."]}, "run_times": {"this_property": ["Our DFT code, r²SCAN single point, 2 runs (12 atoms): 14 s (3×3×3 k-mesh) and 23 s (5×5×5 k-mesh) on 4 vCPUs.", "Our DFT code, r²SCAN single point with band energies, 3 runs (12 atoms): from 13 s (3×3×3 k-mesh, bands at 5 k-points) to 76 s (4×4×4 k-mesh, bands at 4 k-points) on 4 vCPUs, summing to 1.9 min.", "Our DFT code, HSE06 single point with band energies (12 atoms, 3×3×3 k-mesh, bands at 3 k-points): 2.2 min on 16 vCPUs (AMD EPYC).", "Our DFT code, r²SCAN DFPT Γ-point phonons, permittivity and Born charges with their ground state (12 atoms, 36 k-points, 6×6×6 k-mesh for the density and further k-points of its own for the field's response): 9 s on one H100 GPU.", "pydefect, finite-size charge corrections, 12 runs: 2 to 3 s each on 4 vCPUs, summing to 25 s.", "Its runs, timed or not, include those on the perfect crystal, and any on an element, but not those behind its hull of competing phases."]}}